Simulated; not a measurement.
{"formula": "Cu2Si", "space_group": "Cmcm", "property": "Bader charges", "method": {"name": "r²SCAN, with Bader's analysis of the density", "program": "our DFT code", "known_error": "In our tests on over 100 crystals, our DFT code's and VASP's mean charges of an element differed by 0.01 e in the median, and by about 0.3 e at most, in perchlorates, where our DFT code's match a calculation with all the electrons."}, "notes": ["A Bader charge is not an oxidation state: in a salt it's usually smaller, and in an alloy it also counts how the atoms share the space.", "Our own script averages the atoms' charges, and gives any maximum of the density on a bond between two like atoms of a non-metal or metalloid to those atoms.", "Electrons between the atoms, as in an electride, count as an atom's unless the density has a maximum there."], "structure": {"cell": {"a": 7.495, "b": 4.34, "c": 4.389}, "sites": [["Cu", "8g", 0.1659, 0.1825, 0.25], ["Si", "4c", 0, 0.68, 0.25]], "relaxed_in": "r²SCAN", "starting_structure": "a calculated one from the Alexandria database"}, "values": {"mean_charges_e": {"Cu": -0.02, "Si": 0.04}, "mean_basin_volumes_Å3": {"Cu": 11.2, "Si": 13.3}}, "ground_state": {"method": "r²SCAN", "program": "our DFT code", "energy_above_hull_meV_per_atom": 89, "magnetic_order": "none"}, "run_times": {"this_property": ["Our DFT code, r²SCAN single point with Bader charges (6 atoms, 1,400 k-points): 43 s on 4 vCPUs (Intel Xeon)."]}}